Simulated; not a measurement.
{"formula": "CaCu3O4", "space_group": "Cmmm", "property": "electric field gradients and quadrupole couplings", "method": {"name": "r²SCAN+U (U = 3 eV on Cu)", "program": "dft", "known_error": "In our tests on 74 crystals, none a known magnet or with a U, 83 quadrupole couplings lay typically 10% from the measured ones, but small ones can be far off, and in four salts with nearly degenerate d orbitals Fe's Mössbauer splittings were mostly 1.6 to 3 times too large."}, "notes": ["The gradients are for atoms at rest. Vzz is the tensor's principal value of largest size. A coupling is the size of eQVzz/h, for the isotope's tabulated quadrupole moment Q (Stone, IAEA, INDC(NDS)-0833, 2021). A site's number counts its element's sites in the structure's order.", "The gradients are those of the magnetic state, whose order, uneven filling of the orbitals or slight distortion can give a site a gradient or an asymmetry that the structure's symmetry forbids. Where it makes a site's atoms differ, the largest is given. An NQR line leaves out the hyperfine field of that order, which would split it.", "The remaining notes are on the crystal's structure and ground state.", "A non-collinear magnetic order, of which none was calculated, may be lower.", "In our tests on ten oxides and oxychlorides of divalent Cu, the gap in r²SCAN with a U missed measured ones by 0.4 eV on average, and was from 1.0 too narrow to 0.4 too wide.", "r²SCAN+U can choose the wrong magnetic order, or give one to a crystal that really has none."], "caution": "Some of these results are doubtful; see the notes after them.", "structure": {"cell": {"a": 5.436, "b": 10.862, "c": 3.262}, "sites": [["Ca", "2a", 0, 0, 0], ["Cu", "2c", 0.5, 0, 0.5], ["Cu", "4j", 0, 0.2509, 0.5], ["O", "8q", 0.2467, 0.1236, 0.5]], "relaxed_in": "r²SCAN+U (U = 3 eV on Cu)", "starting_structure": "a calculated one from the Alexandria database"}, "values": {"sites": {"Ca": {"Vzz_1e21_V_per_m2": -0.82, "asymmetry": 0.07, "isotope": "43Ca", "quadrupole_coupling_size_MHz": 0.809, "highest_NQR_line_MHz": 0.173}, "Cu1": {"Vzz_1e21_V_per_m2": -4.39, "asymmetry": 0.28, "Vzz_axis": "along c", "isotope": "63Cu", "quadrupole_coupling_size_MHz": 23.4, "highest_NQR_line_MHz": 11.8}, "Cu2": {"Vzz_1e21_V_per_m2": -5.86, "asymmetry": 0.03, "Vzz_axis": "along c", "isotope": "63Cu", "quadrupole_coupling_size_MHz": 31.2, "highest_NQR_line_MHz": 15.6}, "O": {"Vzz_1e21_V_per_m2": 7.59, "asymmetry": 0.9, "isotope": "17O", "quadrupole_coupling_size_MHz": 4.7, "highest_NQR_line_MHz": 1.26}}}, "ground_state": {"method": "r²SCAN+U", "program": "dft", "energy_above_hull_meV_per_atom": 60, "magnetic_order": "antiferromagnetic"}, "notes_on_the_results": {"notes": ["By Löwdin's projections, Cu1's d orbitals hold 9.34 electrons, and dxy + dx²−y² − (dxz + dyz)/2 − dz² is −0.53, with z along the axis of Vzz; Cu2's d orbitals hold 9.31 electrons, and dxy + dx²−y² − (dxz + dyz)/2 − dz² is −0.57, with z along the axis of Vzz. These counts move charge from anions to cations, so they compare only between sites with like neighbours, and to about 0.03 electron. A positive imbalance makes Vzz more positive, but uneven p orbitals, which aren't counted, often outweigh it.", "Where the asymmetry is near 1, Vzz's sign and axis say little.", "The remaining notes are on the crystal's structure and ground state.", "The crystal lies 60 meV per atom above another structure of this formula, one from the Materials Project in space group Pm-3n.", "The electrons with a U may settle in several states, and this is the lowest that a search found in this cell."]}, "run_times": {"this_property": ["r²SCAN+U single point with electric field gradients (16 atoms, 240 k-points, spin-polarised): 14 s on 16 vCPUs (AMD EPYC).", "r²SCAN+U single point (16 atoms, 240 k-points, spin-polarised): 19 s on 16 vCPUs (AMD EPYC).", "Together these used 8.8 vCPU-minutes."]}}